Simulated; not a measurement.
{"material": "amorphous Sb₃₃Te₃₅Se₃₂", "nominal_atomic_percent": {"Sb": 33.0, "Se": 32.0, "Te": 35.0}, "how_its_cells_were_made": "A learned potential (a NEP) cooled 6 melts of about 100 atoms (starting temperature 1200 K) at 0.7 K/ps, under 0.3 GPa, and another, PET-MAD, annealed them. VASP, in r²SCAN+rVV10 without spin, then relaxed each glass's atoms and volume at 0 K. The melts were cooled under a load, which was chosen to bring six trial glasses near their measured densities. So fast a quench leaves more disorder than a real glass has, and the composition may really crystallise or unmix.", "cell": "Number 6 of 6. One cell's values scatter about the glass's.", "atoms_in_the_cell": {"Sb": 34, "Se": 33, "Te": 36}, "structure": {"method": "A learned potential's quench, last relaxed in r²SCAN+rVV10 by our DFT code.", "cubic_cell_side_angstrom": 15.031, "positions_angstrom": {"Sb": [[12.73, 8.08, 14.75], [1.41, 2.87, 3.75], [14.41, 8.25, 6.74], [13.7, 5.56, 10.65], [2.13, 5.12, 12.52], [1.89, 10.18, 4.41], [5.11, 5.21, 0.29], [11.45, 12.55, 13.97], [4.01, 2.27, 6.7], [9.45, 12.46, 7.58], [14.39, 6.13, 2.92], [6.04, 4.72, 9.52], [7.6, 10.62, 4.48], [14.61, 2.98, 14.75], [5.88, 0.58, 9.64], [11.65, 0.95, 6.96], [4.34, 12.3, 1.69], [8.36, 6.25, 12.22], [7.99, 2.42, 12.03], [10.79, 14.2, 10.68], [12.74, 11.04, 2.15], [11.06, 6.44, 7.63], [0.43, 13.02, 2.44], [4.75, 6.72, 6.47], [14.58, 13.1, 11.07], [12.93, 1.0, 2.49], [9.15, 6.06, 0.75], [2.54, 13.45, 8.52], [9.18, 10.11, 11.6], [9.63, 13.85, 3.95], [3.07, 13.17, 12.66], [10.85, 4.74, 4.0], [7.08, 3.73, 3.2], [6.89, 9.39, 8.37]], "Se": [[1.08, 11.49, 12.38], [6.77, 11.6, 6.82], [7.62, 3.84, 0.56], [11.45, 11.48, 11.35], [14.58, 10.53, 5.42], [7.16, 12.99, 3.52], [8.15, 6.34, 9.64], [1.94, 11.74, 0.8], [11.55, 13.3, 1.64], [13.6, 10.79, 14.71], [4.25, 6.85, 8.96], [5.98, 4.18, 12.16], [10.37, 11.57, 4.87], [8.75, 6.29, 3.3], [0.63, 11.63, 8.57], [8.42, 13.48, 9.91], [5.47, 0.1, 7.12], [7.21, 7.8, 6.36], [7.81, 2.46, 9.32], [13.45, 5.44, 8.03], [9.98, 3.91, 12.45], [14.82, 5.4, 13.64], [0.47, 0.47, 1.71], [4.99, 5.43, 2.81], [10.02, 4.35, 6.43], [1.31, 4.58, 1.8], [9.41, 9.67, 8.84], [10.48, 7.94, 12.18], [1.16, 5.02, 10.13], [14.7, 8.26, 1.49], [13.9, 14.28, 13.5], [1.42, 14.83, 10.45], [9.69, 14.64, 13.26]], "Te": [[6.12, 8.27, 12.26], [3.64, 2.46, 9.52], [1.75, 2.01, 13.26], [3.63, 10.07, 6.67], [11.96, 7.81, 5.3], [4.91, 11.37, 13.99], [12.29, 13.43, 8.09], [1.7, 4.81, 5.96], [2.36, 8.09, 12.78], [7.41, 13.14, 13.33], [12.54, 1.43, 13.29], [14.32, 8.4, 10.99], [12.83, 9.34, 8.87], [5.31, 0.93, 13.82], [9.94, 2.23, 3.13], [10.61, 9.11, 1.42], [5.42, 1.35, 2.89], [1.93, 9.41, 8.79], [11.89, 5.24, 0.67], [4.53, 12.44, 10.31], [8.93, 0.12, 6.46], [5.04, 9.9, 3.09], [0.4, 14.95, 6.18], [6.14, 4.1, 6.35], [2.45, 13.03, 4.41], [13.68, 1.74, 10.26], [13.68, 3.06, 4.28], [11.01, 2.14, 9.56], [6.8, 14.66, 0.74], [3.6, 2.12, 0.66], [3.16, 7.81, 0.3], [6.12, 8.07, 14.98], [1.75, 7.06, 4.3], [14.69, 2.17, 7.65], [8.98, 10.95, 14.78], [13.1, 14.13, 4.68]]}}, "density": {"method": "The volume that VASP's r²SCAN+rVV10 gave after the learned potential's quench.", "known_error": "It was about 4% under the measured density in 32 chalcogenide glasses and films.", "g_per_cm3": 5.55}, "thermal_conductivity": {"method": "Calculated by the harmonic theory of Allen and Feldman, in r²SCAN+rVV10 without spin, by our plane-wave PAW DFT code. That relaxed the cell's atoms again at its volume, to 0.003 eV/Å, and found its force constants by perturbation theory, at 300 eV and Γ. They were interpolated to 4×4×4 wavevectors, with the long-ranged forces of the Born charges. A mode's diffusivity sums its couplings to the others by the heat flux, and we gave that sum's delta function a Gaussian's standard deviation of 0.29 meV, which is four spacings of the lower half of the modes. The modes have Bose–Einstein statistics, and the structure is frozen at every temperature. Anharmonicity, the long free paths of sound waves, any electrons' heat and a film's interfaces are left out.", "known_error": "It usually reads low, and it failed its check on changes. For about 35 chalcogenide glasses and films at room temperature, it gave a median of about 0.75 of the measured value, and 0.6 to 1.15 for eight in ten. Most bulk selenides read about 0.7, as did Ge₂Sb₂Te₅, the best-measured film, while one laboratory's films and two Te-rich glasses mostly read high. It followed the changes among bulk Ge–Ga–Se glasses, but among like tellurides it did worse than assuming none. Other temperatures are unchecked, and many such glasses soften or crystallise below 600 K.", "at_300_k_w_per_m_k": 0.157, "along_x_y_and_z_at_300_k_w_per_m_k": [0.162, 0.152, 0.157], "by_temperature_w_per_m_k": {"100 K": 0.144, "150 K": 0.152, "200 K": 0.155, "250 K": 0.156, "300 K": 0.157, "400 K": 0.158, "500 K": 0.158, "600 K": 0.158}}, "dielectric_response": {"method": "Perturbation theory in r²SCAN+rVV10 by our DFT code, on one shifted k-point, with the ions' part from the harmonic modes at Γ. One soft mode can dominate that part in a cell.", "known_error": "These weren't checked against measurements, and defect levels in a quenched cell's gap can inflate them. In 99 chalcogenide cells the electronic constant was a median 6% above that of a method in VASP, and the static one 9%. In this cell, the program warned that the k-points may be too few for this response.", "electronic_dielectric_constant": 15.6, "static_dielectric_constant": 41.6, "mean_born_charges_e": {"Sb": 3.52, "Se": -2.41, "Te": -1.11}}, "run_times": ["r²SCAN+rVV10 relaxation, perturbation theory with a field and Allen–Feldman sums in our DFT code (103 atoms): 3,830 s on 16 vCPUs (AMD EPYC)."]}